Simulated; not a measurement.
{"formula": "CaFe2P2", "space_group": "I4/mmm", "property": "magnetic ground state among collinear orders", "method": {"name": "r²SCAN", "program": "dft", "known_error": "On metals of V to Ni other than oxides and halides in our tests, it told rightly whether a magnet has a net moment or is an antiferromagnet in 82 of 96, made strong magnets' net moments 14% too large on average, and gave moments to 13 of 22 that have no magnetic order."}, "notes": ["The moments are spins alone, and a site's is that within a sphere whose radius is about 0.4 of its atom's shortest bond.", "In square sheets of Fe in tetrahedra, r²SCAN gives moments that are too large, and often a gap. Real crystals with such sheets are mostly metals, with smaller moments or, as in FeSe and LiFeAs, no magnetic order.", "r²SCAN can give a metal moments that are too large, or that the real one lacks, and can choose the wrong order."], "caution": "Some of these results are doubtful; see the notes after them.", "structure": {"cell": {"a": 3.791, "c": 11.154}, "sites": [["Ca", "2a", 0, 0, 0], ["Fe", "4d", 0, 0.5, 0.25], ["P", "4e", 0, 0, 0.3602]], "relaxed_in": "r²SCAN", "starting_structure": "a measured one from the Crystallography Open Database"}, "values": {"magnetic_order": "antiferromagnetic", "kind_of_order_is_decided_in_this_method": true, "net_moment_μB_per_formula_unit": 0.0, "site_moments_μB": {"Fe": [2.21, -2.21]}, "list_of_orders": [{"order": "the ground state's order (spins opposed in half of the Fe–Fe pairs at 2.68 Å and all at 5.58 Å)", "energy_meV_per_magnetic_atom": -254}, {"order": "spins opposed in half of the Fe–Fe pairs at 2.68 Å and none at 5.58 Å", "energy_meV_per_magnetic_atom": -229}, {"order": "spins opposed in all of the Fe–Fe pairs at 2.68 Å and all at 5.58 Å", "energy_meV_per_magnetic_atom": -131}, {"order": "spins opposed in all of the Fe–Fe pairs at 2.68 Å and none at 5.58 Å", "energy_meV_per_magnetic_atom": -103}, {"order": "parallel spins", "energy_meV_per_magnetic_atom": 0}]}, "measured": ["Measurements find no magnetic order (quoted by Li et al., arXiv:1509.02508, 2015)."], "ground_state": {"method": "r²SCAN", "program": "dft", "energy_above_hull_meV_per_atom": 0}, "notes_on_the_results": {"notes": ["By their coarse meshes of k-points, the list's energies can be several meV off.", "Its volume ends 8% larger and its cell's c ends 12% longer than in the measured structure from which it began, which is beyond the usual error.", "Spins are opposed in half of the Fe–Fe pairs at 2.68 Å and in all at 3.79 Å.", "This is the lowest state found from 27 collinear starts. The list's distances and energies, per Fe, are from rougher runs with fewer k-points, on one structure close to the final one. With the two compared states relaxed and with the full k-points, this state lies 62 meV per Fe below the state without moments. The list leaves out further states, from +6.1 up.", "In its magnetic order, a distortion strains the crystal by up to 1.3%, which is averaged out in the structure that is given."]}}